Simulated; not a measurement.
{"fragment": "Mo(N(CH3)2)", "formula": "MoC2H6N", "covered_by": "Si*, 20 in the cell, or 14.8 a nm²", "face": "Mo₃Si(110)", "about": "Part of a network of reactions for the thermal atomic layer deposition of Mo3Si on itself. The slab was cut from the crystal at rev-vdW-DF2's lattice (a = 4.891 Å), and is 6.7 Å thick, with its lowest 44% of atoms held and Si outermost. In rev-vdW-DF2 it had the lowest surface energy of 15 endings of 5 low-index faces that aren't polar, each in its smallest cell, at chemical potentials midway between those of the film's equilibria with its two neighbouring solids. In rev-vdW-DF2's tests of this slab with Cl, CO and an adatom, a finer k-mesh than the energies' moved an energy of adsorption by up to 0.008 eV (0.5%), a wider cell (where the site was the same) by 0.005 eV (0.3%), and more held layers by 0.05 eV (3.1%), where the percentages are of those energies' mean size.", "method": "Plane-wave PAW DFT in our DFT code. rev-vdW-DF2 made the structures and vibrations, from starts that learned potentials proposed, and r²SCAN+rVV10, optB88-vdW and RPBE are single points on those structures. optB88-vdW is close kin to rev-vdW-DF2, so their agreement shows little. RPBE has no dispersion, so it binds large fragments too weakly, to the slab and to each other. A star marks what is adsorbed. Energies are electronic, with no zero-point energy unless they say so. PET-MAD ran with D3 dispersion. The slab is Mo48Si24, with its lowest 32 atoms held, in a cell of 1.35 nm² by 25 Å, with a dipole correction. Its k-mesh is 2×2 shifted for structures and 3×3 shifted for energies, which are extrapolated from a Gaussian smearing of 0.2 eV. Each energy had a search for lower electronic states. rev-vdW-DF2's also tested for a magnet, and the other methods have spin only where it found one. In a bond or a structure the slab's atoms are marked (s) and the layer's (l), and z is from the slab's highest atom under the layer alone. Atoms count as bonded within 1.22 times the sum of their covalent radii plus 0.1 Å, and hollows of different stacking aren't told apart. Wavenumbers are with the slab held still, so by the reduced mass the stretch of a bond to one of its atoms is too low, by up to about half where that atom is much the lighter. The layer is held still too, so the stretch of a heavy atom's bond to one of its light atoms can be several times too low. The layer serves as the surface. Its atoms stay near their places in the lowest arrangement found in which all touch the slab, and none of the slab's moves by over about 1.8 Å. Each energy is taken against that layer alone. Whatever the equation names is added to the whole layer. Whether such a layer would form, or last at a process's temperature, isn't tested here.", "the_layer_alone_in_rev-vdW-DF2": {"copies_by_their_bonds": {"Si to 3 Mo and 2 Si": 8, "Si to 2 Mo and 1 Si": 4, "Si to 1 Mo and 1 Si": 4, "Si to 2 Mo and 2 Si": 2, "Si to 1 Mo": 2}, "contacts_of_bonding_length_between_copies": {"Si–Si": 27}}, "known_errors": ["Against 9 binding energies of H, O and small molecules on Ru, Rh and Ir, derived from measurements, the mean absolute error was 0.33 eV (29% of the mean size) in rev-vdW-DF2, 0.49 (43%) in r²SCAN+rVV10, 0.33 (29%) in optB88-vdW and 0.29 (25%) in RPBE. In rev-vdW-DF2, all of them were too strong. RPBE's error is mostly that of NH₃ and two alkanes, which it binds too weakly or not at all. In rev-vdW-DF2, 7 differences between them of over 0.2 eV (0.61 on average) were 25% off, and 100% had the right sign. So rev-vdW-DF2 missed our pass mark (0.2 eV and 25%, with differences under 50% off and 85% right in sign). Trends between faces are barely tested. No measured case had a halogen, a precursor or a large ligand, or was on Mo or a compound.", "In all 26 whole reactions that were checked against tabulated enthalpies (of metal halides, carbonyls and RuO₄), all four methods put the way from the gaseous precursor to the film too far uphill, by a mean 1.6 to 1.9 eV a molecule (47% to 57% of the mean size). Their spread doesn't show this error, and how it's shared among the steps is unknown.", "That check is of clean faces. Among spectators only two values were checked, water's binding among O on Ru and CO's barrier to burning among O on Rh (with 0.44 of a layer, against the measured 0.5), and the mean absolute error was 0.18 eV (20% of the mean size) in rev-vdW-DF2, 0.33 (37%) in r²SCAN+rVV10, 0.18 (21%) in optB88-vdW and 0.27 (30%) in RPBE. These are too few for a pass.", "A lower arrangement may exist. A fragment that is no step's reactant has seldom had such a start.", "Of 161 random states and tops on covered faces, a search twice as long from another seed found one lower by over 0.1 eV for 29 (18%), by 1.12 eV at most, and only a higher one for 25. It found one for 1 of the 2 that had none.", "In 14 random cases with no spin in the narrower cells, VASP's r²SCAN+rVV10 gave the saddles' heights over their two ends within 0.008 eV of this program's on average (1.0% of their mean size), and 0.04 eV at worst."], "search": "The learned potential PET-MAD relaxed 112 starts, and then 64 changes to the lowest. Another learned potential relaxed the lowest again, with more starts. DFT relaxed 5 of the proposed structures.", "reaction": "Mo(solid) + 2 CH4(g) + NH3(g) → Mo(N(CH3)2)* + 2.5 H2(g)", "its_energy_eV": {"covered": {"rev-vdW-DF2": 1.05, "r²SCAN+rVV10": 1.1, "optB88-vdW": 1.02, "RPBE": 1.83, "range": "0.81 eV, 65% of their mean size (0.08 eV without RPBE)", "signs": "agree"}, "clean": {"rev-vdW-DF2": 1.71, "r²SCAN+rVV10": 1.96, "optB88-vdW": 1.64, "RPBE": 2.73}}, "rise_from_the_clean_face_eV": {"rev-vdW-DF2": -0.65, "r²SCAN+rVV10": -0.86, "optB88-vdW": -0.62, "RPBE": -0.9, "range": "0.28 eV, 37% of their mean size (0.24 eV without RPBE)", "signs": "agree"}, "in_rev-vdW-DF2": {"bonded": "Mo to 1 Mo and 6 Si", "bonded_on_the_clean_face": "Mo to 3 Mo and 3 Si; N to 1 Si", "bonds_to_the_slab_Å": {"Mo1–Si(l)": [2.4, 2.45, 2.51, 2.53, 2.77], "Mo1–Si(s)": [2.66], "Mo1–Mo(s)": [3.26]}, "own_bonds_Å": {"Mo1–N6": 1.96, "C2–N6": 1.46, "N6–C7": 1.45}, "bader_charge_e": 0.28, "bader_charges_e": {"Mo1": 0.59, "C2": 0.33, "N6": -1.05, "C7": 0.33}, "work_function_eV": {"the_layer_alone": 4.7, "with_it": 4.19}, "wavenumbers_cm-1": "45 56 73 156 158 172 197 211 244 312 348 541 933 1020 1038 1094 1134 1221 1377 1401 1413 1422 1429 1442 2872 2883 2922 2931 3004 3005", "structure_Å": "Mo1 0.00 0.00 2.24; C2 -0.63 0.57 5.12; H3 -1.68 0.57 5.47; H4 -0.41 1.57 4.72; H5 0.02 0.39 5.99; N6 -0.43 -0.45 4.10; C7 -0.66 -1.79 4.62; H8 -0.48 -2.54 3.84; H9 -1.70 -1.89 4.97; H10 0.01 -2.00 5.47; Mo(s) 1.54 0.08 -0.63; Si(s) -0.74 1.08 -0.08; Si(l) 0.66 -1.92 0.96; Si(l) 1.27 1.97 1.51; Si(l) -1.80 -0.93 0.77; Si(l) 2.48 -0.28 1.80; Si(l) -1.82 2.07 1.94"}, "run_times": ["a search for a fragment's layers with the learned potential PET-MAD (104 atoms): 2,033 s on 16 vCPUs (AMD EPYC).", "anneals by molecular dynamics, and relaxations with a learned potential, and not DFT (92 atoms): 119 s on one shared H100.", "relaxations with a learned potential, and not DFT, 2 runs (92 to 102 atoms): 2 to 27 s each on one shared H100.", "rev-vdW-DF2 relaxation of a slab in our DFT code, 10 runs (92 to 102 atoms): 84 to 661 s each on 16 vCPUs (AMD EPYC, Intel Xeon).", "rev-vdW-DF2 single point on a slab in our DFT code, with a search for lower electronic states, 4 runs (92 to 102 atoms): 17 to 721 s each on 16 vCPUs (AMD EPYC, Intel Xeon).", "a search for a fragment's poses with the learned potential PET-MAD (102 atoms): 2,038 s on 16 vCPUs (Intel Xeon).", "r²SCAN+rVV10 single point on a slab in our DFT code, with a search for lower electronic states, 2 runs (92 to 102 atoms): 210 to 242 s each on 16 vCPUs (AMD EPYC, Intel Xeon).", "optB88-vdW single point on a slab in our DFT code, with a search for lower electronic states, 2 runs (92 to 102 atoms): 67 to 94 s each on 16 vCPUs (AMD EPYC, Intel Xeon).", "RPBE single point on a slab in our DFT code, with a search for lower electronic states, 2 runs (92 to 102 atoms): 105 to 129 s each on 16 vCPUs (Intel Xeon).", "rev-vdW-DF2 force constants of an adsorbate by finite differences in our DFT code, 2 runs (102 atoms): 750 to 1,960 s each on 16 vCPUs (Intel Xeon)."]}